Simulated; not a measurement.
{"formula": "C6N4S2Cl2", "space_group": "P2_1/c", "property": "refractive index and optical absorption", "method": {"name": "r²SCAN+rVV10 by independent particles, moved to HSE06's gap, without excitons, local fields, phonons or spin–orbit coupling", "program": "dft", "known_error": "In our tests on three crystals of molecules or rare-gas atoms the refractive index was 6 to 9% too high, partly because their relaxed cells are denser than the measured ones."}, "notes": ["Local fields, which are strong in a molecule or a molecular ion, would lower the index most along its bonds, and can halve the birefringence.", "The onsets rest on HSE06's gap, which is too narrow in such crystals, and leave out excitons, which lower a real edge and so take back much of that error, or reverse it. In our two tests, that gap lay 0.3 and 0.4 eV above the measured edge of absorption."], "caution": "The crystal's structure or ground state is in some doubt; see the notes after the results.", "structure": {"cell": {"a": 3.734, "b": 7.428, "c": 15.547, "beta": 103.65}, "sites": [["C", "4e", 0.0341, 0.0968, 0.0786], ["C", "4e", 0.1683, 0.6678, 0.5065], ["C", "4e", 0.2034, 0.5722, 0.5855], ["N", "4e", 0.0335, 0.2118, 0.1458], ["N", "4e", 0.3125, 0.668, 0.9991], ["S", "4e", 0.1957, 0.6143, 0.8962], ["Cl", "4e", 0.4428, 0.6586, 0.6838]], "relaxed_in": "r²SCAN+rVV10", "starting_structure": "a measured one from the Crystallography Open Database"}, "values": {"refractive_index_at_long_wavelengths": 2.21, "electronic_permittivity": 4.93, "refractive_index_at_589_nm": 2.03, "refractive_index_at_589_nm_by_polarisation": {"at 43° from a": 1.96, "along b": 1.91, "at 29° from c": 2.33}, "birefringence_at_long_wavelengths": 0.602, "birefringence_at_589_nm": 0.43, "abbe_number": null, "onset_of_direct_absorption_at_1_per_μm_eV": 1.79, "onset_above_band_gap_eV": 0.14, "onset_of_direct_absorption_at_10_per_μm_eV": 1.86, "direct_absorption_at_589_nm_per_μm": 23, "efficiency_of_an_ideal_solar_cell_0.5_μm_thick_by_direct_absorption_percent": 14.1}, "ground_state": {"method": "r²SCAN+rVV10", "program": "dft", "energy_above_hull_meV_per_atom": 260, "magnetic_order": "none"}, "notes_on_the_results": {"notes": ["Every transition is moved up by 0.50 eV, which makes the least direct gap 1.79 eV, as in HSE06. The band gap in HSE06 is 1.66 eV, and without phonons nothing is absorbed between the two.", "The transition across r²SCAN+rVV10's least direct gap, at Γ, is weak: its Kane energy 2|p|²/m is 0.12 eV, as a mean over polarisations. The first transition at that point whose mean Kane energy is 1 eV or more lies 1.46 eV higher. But absorption is strong just above that gap, so the transition across the least direct gap doesn't describe the edge.", "The polarisations' onsets lie close together: their spread, from where one reaches 1 per μm to where all do, is 0.05 eV.", "Up to 9 eV, the mean ε₂, smoothed by 0.1 eV, has 5 peaks, of which the lowest in energy and the most prominent are 6.1 at 2.0 eV, 11 at 3.4 eV, 5.4 at 5.3 eV and 3.1 at 7.9 eV.", "Light of 589 nm lies above the direct gap, so the index there is the real part of a complex one, which we haven't tested and which can change fast with the wavelength. The mean index doesn't rise from 656 nm to 486, where it is 3.15 and 1.94, so it has no Abbe number.", "The mean indices, the absorption, its onsets and the efficiency are from n and k averaged over the three principal polarisations, whose permittivities are the eigenvalues of the complex tensor. The electronic permittivity is the mean of those eigenvalues in the static limit, and so needn't be the mean index squared. At 589 nm the three polarisations have indices of 1.77, 1.91 and 2.42, and coefficients 4πk/λ of 8.6, 5.5 and 56 per μm. The principal polarisations aren't all linear here, so their indices differ from those of linear ones, which give the birefringence. Where the polarisations differ much, a real film or powder can be far from their mean, depending on its grains' size and orientation. Strong transitions at lower photon energies push at least one polarisation's ε₁ near or below zero there. Local fields and those transitions' lifetimes would move and weaken that resonance, so the values at this wavelength are only rough.", "Sunlight (AM1.5G) offers 23.9 mA/cm² above the band gap of 1.66 eV, of which a film 500 nm thick on a mirror, with no reflection at its front, absorbs 11.4 by direct transitions. With only the radiative loss of a perfect absorber with that gap, a film's efficiency would be 14.1%.", "At photon energies where a polarisation has a negative ε₁ and an ε₂ under 0.05, it reflects light and hardly absorbs it, so its k counts as zero in the absorption, the onsets and the efficiency. That holds for a uniform film, and for these smeared lines, which have no far tails. Lines with tails could absorb much of that light, and so could a film of very fine grains, unless all three ε₁ are negative. Counting that k would raise the efficiency from 14.1 to 16.7%.", "The remaining notes are on the crystal's structure and ground state.", "In our tests on crystals of molecules, so narrow a gap in r²SCAN+rVV10 was typically 25 to 40% narrower than HSE06's, which may itself be too narrow."]}, "run_times": {"this_property": ["HSE06 single point with band energies (28 atoms, 42 k-points, bands at 8 k-points): 21 s on 32 vCPUs (AMD EPYC).", "r²SCAN+rVV10 single point with independent-particle optics (28 atoms, 42 k-points, 158 bands, k·p interpolation between the k-points): 15 s on 16 vCPUs (AMD EPYC).", "r²SCAN+rVV10 single point with independent-particle optics (28 atoms, 42 k-points, 1 k-point for the optics, 37 empty bands): 17 s on 16 vCPUs (AMD EPYC).", "Together these used 20 vCPU-minutes."]}}